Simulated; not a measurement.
{"step": "Mo((CH3)3CN)2(N(CH3)2)(NH2)* → Mo((CH3)3CN)2(N(CH3)2)* + NH2*", "face": "β-Mo₂N(001)", "about": "Part of a network of reactions for the thermal atomic layer deposition of Mo2N on itself. The slab was cut from the crystal at rev-vdW-DF2's lattice (a = 4.244, c = 7.987 Å), and is 10.3 Å thick, with its lowest 67% of atoms held and Mo and N outermost. In rev-vdW-DF2 it had the lowest surface energy of 12 endings with the film's own formula, of 8 low-index faces that aren't polar, each in its smallest cell. In rev-vdW-DF2's tests of this slab with Cl, CO and an adatom, a finer k-mesh than the energies' moved an energy of adsorption by up to 0.03 eV (1.3%), a wider cell (where the site was the same) by 0.01 eV (0.4%), and more held layers by 0.01 eV (0.6%), where the percentages are of those energies' mean size. In rev-vdW-DF2 3.5% of the bulk crystal's phonon modes are imaginary, down to 125i cm⁻¹, so it may distort, though this slab didn't. By that functional's static energies this ending would take up more N wherever the film is stable, so a lone fragment here binds to a face that would probably be partly covered. Vibrations are taken on a rigid slab, so by the reduced mass the stretch of a bond to one of its N, other than H's, can be a quarter or more too low. The film is taken to be this form of the crystal, though it may grow in another, or be amorphous.", "method": "Plane-wave PAW DFT in our DFT code. rev-vdW-DF2 made the structures and vibrations, from starts that learned potentials proposed, and r²SCAN+rVV10, optB88-vdW and RPBE are single points on those structures. optB88-vdW is close kin to rev-vdW-DF2, so their agreement shows little, and RPBE has no dispersion, so it binds large fragments too weakly. A star marks what is adsorbed. Each fragment is alone in its cell on a clean face, where a film that grows is crowded and rough. Energies are electronic, with no zero-point energy unless they say so. The slab is Mo108N54, with its lowest 108 atoms held, in a cell of 1.62 nm² by 27.5 Å, with a dipole correction. Its k-mesh is 2×2 shifted for structures and 2×2 shifted for energies, which are extrapolated from a Gaussian smearing of 0.2 eV. Each energy had a search for lower electronic states. rev-vdW-DF2's also tested for a magnet, and the other methods have spin only where it found one. Wavenumbers are with the slab held still, so by the reduced mass the stretch of a bond to one of its atoms is too low, by up to about half where that atom is much the lighter. Reactants and products are each at their lowest found, and apart, from runs that aren't among those timed here. Atoms count as bonded within 1.22 times the sum of their covalent radii plus 0.1 Å, and hollows of different stacking aren't told apart.", "search": "The learned potential PET-MAD began 18 scans and 40 guesses with the bonds half made, and refined the lowest, which it also tried at 24 other places. Another learned potential climbed from 32 copies of the lowest tops. DFT tried 3 of the lowest paths, and a lower one may exist. Moves between sites and conformers are taken to be faster than the step. One calculator jumped between all these structures, which is the likely cause of any warning on its trajectory's energy.", "known_errors": ["Against 15 barriers of small molecules on Ru, Rh, Ir and NiAl, derived from measurements (three are those of functionals that match molecular beams, one of them RPBE), the mean absolute error was 0.41 eV (46% of the mean size) in rev-vdW-DF2, 0.50 (55%) in r²SCAN+rVV10, 0.35 (39%) in optB88-vdW and 0.16 (18%) in RPBE. On average rev-vdW-DF2 put the 7 from the gas 0.56 eV (77%) too low, the 5 splittings on the surface 0.29 eV (31%) too low and the 3 recombinations 0.28 eV (22%) too high. In rev-vdW-DF2, 29 differences between them of over 0.2 eV (0.87 on average) were 58% off, and 86% had the right sign. So rev-vdW-DF2 missed our pass mark (0.2 eV and 25%, with differences under 50% off and 85% right in sign). RPBE met it. Trends between faces are barely tested. No measured case had a halogen, a precursor or a large ligand, or was on Mo or a silicide.", "In all 26 whole reactions that were checked against tabulated enthalpies (of metal halides, carbonyls and RuO₄), all four methods put the way from the gaseous precursor to the film too far uphill, by a mean 1.6 to 1.9 eV a molecule (47% to 57% of the mean size). Their spread doesn't show this error, and how it's shared among the steps is unknown.", "A random 162 steps were searched again on PET-MAD alone, about three times as hard and from another seed. In rev-vdW-DF2 its top was over 0.1 eV lower (about 14% of a typical barrier) in 24, and that much higher in 11. Only 10 of the lower ones were converged saddles that lead to the products, and those were at most 0.5 eV lower.", "As a test of the program alone, VASP made r²SCAN+rVV10 single points on the same structures for 1099 steps of smaller fragments without spin. Its barriers differed from our DFT code's by a mean 0.004 eV (0.6% of their mean size), and by at most 0.03."], "outcome": "The top is a saddle that was converged on DFT's forces, with a negative curvature along its mode. DFT relaxations from its two sides gave the structures before and after it. Those could stop at 0.05 eV/Å, so either may be a shelf and no true minimum.", "top_above_the_reactants_eV": {"rev-vdW-DF2": 1.01, "r²SCAN+rVV10": 1.07, "optB88-vdW": 0.97, "RPBE": 0.88, "range": "0.19 eV, 19% of their mean size (0.10 eV without RPBE)"}, "reaction_energy_eV": {"rev-vdW-DF2": 0.57, "r²SCAN+rVV10": 0.63, "optB88-vdW": 0.58, "RPBE": 0.41, "range": "0.22 eV, 40% of their mean size (0.06 eV without RPBE)", "signs": "agree"}, "rates": {"about": "By transition-state theory, at kT/h over the highest in free energy of the top and the two sides, with no tunnelling, diffusion or count of equivalent paths. Where two fragments meet, a constant is per site, and is to be multiplied by both coverages. The adsorbate's atoms vibrate harmonically on a rigid slab, with imaginary modes and those under 50 cm⁻¹ raised to that, which understates the entropy of what is loosely bound.", "°C": [200, 300, 400], "forward": {"rev-vdW-DF2_zero_point_change_to_the_top_eV": -0.04, "rev-vdW-DF2_prefactor_over_the_top_at_300_°C_per_s": "1.3e+13", "log10_rate_constant_per_s": {"rev-vdW-DF2": [2.7, 4.6, 5.9], "r²SCAN+rVV10": [2.0, 4.0, 5.4], "optB88-vdW": [3.1, 4.9, 6.2], "RPBE": [4.1, 5.7, 6.9], "range": [2.1, 1.7, 1.5], "range_without_RPBE": [1.1, 0.9, 0.8]}}, "backward": {"rev-vdW-DF2_zero_point_change_to_the_top_eV": -0.02, "rev-vdW-DF2_prefactor_over_the_top_at_300_°C_per_s": "5.3e+12", "log10_rate_constant_per_s": {"rev-vdW-DF2": [8.2, 9.0, 9.6], "r²SCAN+rVV10": [8.1, 9.0, 9.6], "optB88-vdW": [8.7, 9.4, 9.9], "RPBE": [7.8, 8.7, 9.3], "range": [0.9, 0.7, 0.6], "range_without_RPBE": [0.6, 0.4, 0.3]}}}, "in_rev-vdW-DF2": {"apart": {"Mo((CH3)3CN)2(N(CH3)2)(NH2)*": "Mo to 4 Mo; N to 1 Mo (×4)", "Mo((CH3)3CN)2(N(CH3)2)*": "Mo to 4 Mo; N to 1 Mo (×3)", "NH2*": "N to 2 Mo"}, "along_the_path": {"before": {"eV_against_the_top_on_the_structures_mesh": -0.99, "parting_Mo1–N39_Å": 2.15, "bonded": "Mo to 4 Mo; N to 1 Mo (×4)"}, "top": {"eV_against_the_top_on_the_structures_mesh": 0.0, "parting_Mo1–N39_Å": 3.1, "bonded": "Mo to 4 Mo; N to 1 Mo (×4)"}, "after": {"eV_against_the_top_on_the_structures_mesh": -0.25, "parting_Mo1–N39_Å": 3.74, "bonded": "Mo to 4 Mo; N to 1 Mo (×3); N to 2 Mo"}}, "at_the_top": {"bonds_to_the_slab_Å": {"Mo1–Mo(s)": [2.71, 2.79, 2.83, 2.96], "N15–Mo(s)": [2.07], "N29–Mo(s)": [2.08], "N34–Mo(s)": [2.17], "N39–Mo(s)": [2.09]}, "own_bonds_Å": {"C2–C6": 1.54, "C6–C7": 1.54, "C6–C11": 1.54, "Mo1–N15": 1.94, "C6–N15": 1.47, "C16–C20": 1.54, "C20–C21": 1.54, "C20–C25": 1.54, "Mo1–N29": 1.95, "C20–N29": 1.47, "Mo1–N34": 2.15, "C30–N34": 1.47, "N34–C35": 1.47}, "bader_charge_e": -1.44, "bader_charges_e": {"Mo1": 1.23, "C2": 0.01, "C6": 0.38, "C7": 0.03, "C11": 0.01, "N15": -1.13, "C16": -0.03, "C20": 0.38, "C21": 0.02, "C25": 0.01, "N29": -1.14, "C30": 0.3, "N34": -1.08, "C35": 0.3, "N39": -1.18}, "work_function_eV": {"clean": 4.16, "with_it": 3.19}, "d_band_centre_of_the_bonded_atoms_when_clean_eV": -0.31, "largest_move_of_a_slab_atom_Å": 0.24, "wavenumbers_cm-1": "206i 62 64 72 84 92 97 117 132 152 174 177 186 193 210 217 220 236 247 249 267 272 276 293 305 315 332 342 346 348 361 363 383 403 439 467 472 491 506 508 513 519 523 581 596 623 766 772 866 874 888 890 914 922 928 959 975 984 996 1004 1006 1008 1066 1111 1118 1145 1157 1174 1183 1185 1187 1195 1277 1297 1322 1325 1348 1353 1366 1391 1400 1402 1413 1414 1417 1422 1424 1428 1434 1435 1437 1439 1445 1449 1455 1470 1490 2708 2808 2834 2837 2872 2891 2895 2903 2920 2927 2961 2962 2967 2973 2983 2991 2994 2998 3003 3024 3028 3039 3083 3086 3373 3479", "structure_Å": "Mo1 0.00 0.00 1.72; C2 1.84 -0.76 4.32; H3 1.09 -1.55 4.19; H4 1.32 0.20 4.49; H5 2.42 -0.99 5.23; C6 2.74 -0.66 3.08; C7 3.41 -2.03 2.86; H8 2.69 -2.79 2.55; H9 3.92 -2.36 3.78; H10 4.21 -1.95 2.09; C11 3.85 0.38 3.32; H12 3.44 1.35 3.62; H13 4.45 0.51 2.40; H14 4.53 0.03 4.12; N15 1.90 -0.28 1.94; C16 -3.77 -1.80 2.55; H17 -4.49 -1.46 1.76; H18 -3.18 -2.67 2.21; H19 -4.40 -2.13 3.39; C20 -2.89 -0.59 2.94; C21 -2.13 -0.91 4.24; H22 -1.49 -0.06 4.52; H23 -1.49 -1.80 4.11; H24 -2.83 -1.11 5.07; C25 -3.85 0.59 3.21; H26 -3.33 1.45 3.63; H27 -4.65 0.28 3.91; H28 -4.34 0.90 2.26; N29 -1.92 -0.25 1.89; C30 -1.13 2.76 2.62; H31 -1.09 3.86 2.45; H32 -2.05 2.36 2.20; H33 -1.12 2.58 3.71; N34 0.04 2.13 1.99; C35 1.23 2.72 2.63; H36 2.15 2.29 2.23; H37 1.19 2.56 3.73; H38 1.23 3.82 2.45; N39 -0.41 -3.07 1.62; H40 -1.19 -2.75 2.19; H41 0.22 -3.64 2.20; Mo(s) -2.04 -0.13 -0.18; Mo(s) 2.15 -0.15 -0.12; Mo(s) 0.09 -2.23 -0.22; Mo(s) 0.06 1.93 -0.18"}}, "notes": ["Whatever has over nine atoms other than H is in a wider cell than the rest. Each energy is taken against its own cell's clean slab."], "doubts": ["Some of these results are doubtful; see the notes after them."], "notes_on_the_results": {"doubts": ["Mo((CH3)3CN)2(N(CH3)2)* had the program's warning on its electronic state: density in vacuum.", "The top had the program's warning on its electronic state: density in vacuum."]}, "run_times": ["a search for a fragment's poses with the learned potential PET-MAD (203 atoms): 2,222 s on 16 vCPUs (AMD EPYC).", "a search for a step's saddles with the learned potential PET-MAD (203 atoms): 1,615 s on 16 vCPUs (Intel Xeon).", "rev-vdW-DF2 search for a saddle and its ends in our DFT code, with the learned potential PET-MAD choosing the steps (203 atoms): 5,471 s on 16 vCPUs (Intel Xeon).", "rev-vdW-DF2 relaxation of a slab in our DFT code (162 atoms): 446 s on 16 vCPUs (Intel Xeon).", "rev-vdW-DF2 single point on a slab in our DFT code, with a search for lower electronic states, 3 runs (162 to 203 atoms): 73 to 807 s each on 16 vCPUs (AMD EPYC, Intel Xeon).", "r²SCAN+rVV10 single point on a slab in our DFT code, with a search for lower electronic states, 2 runs (162 to 203 atoms): 229 to 347 s each on 16 vCPUs (AMD EPYC, Intel Xeon).", "optB88-vdW single point on a slab in our DFT code, with a search for lower electronic states, 2 runs (162 to 203 atoms): 88 to 136 s each on 16 vCPUs (Intel Xeon).", "RPBE single point on a slab in our DFT code, with a search for lower electronic states, 2 runs (162 to 203 atoms): 68 to 133 s each on 16 vCPUs (AMD EPYC).", "searches for saddles and their ends with a learned potential, and not DFT (203 atoms): 35 s on one shared H100.", "rev-vdW-DF2 force constants of an adsorbate by finite differences in our DFT code, 7 runs (203 atoms): 1,451 to 3,223 s each on 16 vCPUs (AMD EPYC, Intel Xeon)."]}